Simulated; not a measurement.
{"series": "A molecule breaks one of a surface atom's bonds (the proton's relay: none; the surface: α-cristobalite SiO₂(101) with 4.9 single silanols per nm²; the site: 1; the bond: to OCH₃; the atom's end groups: (OCH₃); the atom's bonds to the solid: 3)", "what_changes": "the etchant", "about": "These values are gathered from the members' own records, and the series may have further members that aren't given here. A pair of members is compared in the methods that have both. The methods disagree on it if two put it in opposite orders, each by more than any stated margin, and it's otherwise too close to tell if one is within that margin. Signs are counted likewise. A percentage is null where the mean size is within the margin. Agreement between methods doesn't show that they're right.", "quantities": [{"quantity": "the barrier from the lowest earlier minimum on the surface to the saddle, in eV", "methods_and_checks": ["Plane-wave PAW DFT on slabs in VASP 6.6.1, with no zero-point terms. A learned potential proposed the structures, r²SCAN+rVV10 converged them, and any other method is a single point on those. Where 17 saddles from the same search were set against experiments, mostly for small molecules on silicon and metals, r²SCAN+rVV10's energy from the gas was off by 0.38 eV on average (70% of their mean size), and too low in 16. Against seven measured activation energies of eliminations from silanes, halodisilanes and germanes in the gas, r²SCAN+rVV10 with zero-point terms was off by 0.18 eV on average (8%), and missed our mark on the changes between like reactions (0.28 eV off, or about 100% of their mean size). On those molecules ωB97M-V (7%) and CCSD(T) (5%) met our marks. The highest step of one atom's removal didn't predict the measured activation energies of eight whole etches of Si and SiO₂, and missed our mark. Three of those, all by halogens or their atoms, had a stage for which no path to a stable product was found, and the other five were off by 0.8 eV on average (about 80%). These checks, and any counts of repeated searches, are from calculations in our DFT code, another code. The quickest 26 of 28 steps that were searched afresh in both codes had the same sort of outcome, though in one a search found only a part of the path. Their r²SCAN+rVV10 barriers and other energies differed by a mean 0.018 eV (under 2%), and by at most 0.05 eV but for two reaction energies (0.13 and 0.28 eV), whose searches probably found different products. The other 2 weren't compared. RPBE has no dispersion term, so can put a state that dispersion binds, as it does a large adsorbed molecule, far too high. The methods' agreement is therefore also counted without it. A value “on a cluster” is a hybrid's on the slab, corrected to the named method on a cluster that is cut from it, and so isn't independent of that hybrid's."], "members": [{"member": "HCl", "r²SCAN+rVV10": 1.21, "CCSD(T) on a cluster": 1.3, "HSE06-D3(BJ)": 1.27, "rev-vdW-DF2": 1.17, "RPBE": 1.44, "ωB97M-V on a cluster": 1.16}, {"member": "HF", "r²SCAN+rVV10": 1.13, "CCSD(T) on a cluster": 1.29, "HSE06-D3(BJ)": 1.25, "rev-vdW-DF2": 1.13, "RPBE": 1.37, "ωB97M-V on a cluster": 1.17}, {"member": "H₂O", "r²SCAN+rVV10": 1.58, "CCSD(T) on a cluster": 1.76, "HSE06-D3(BJ)": 1.64, "rev-vdW-DF2": 1.54, "RPBE": 1.79, "ωB97M-V on a cluster": 1.66}], "agreement": {"margin": 0.03, "all methods but CCSD(T) on a cluster and RPBE and ωB97M-V on a cluster": {"on_each_member's_sign": {"agree": 3, "disagree": 0}, "on_each_pair's_order": {"agree": 2, "disagree": 0, "too_close_to_tell": 1}}, "all methods": {"on_each_member's_sign": {"agree": 3, "disagree": 0}, "on_each_pair's_order": {"agree": 2, "disagree": 0, "too_close_to_tell": 1}}, "HSE06-D3(BJ) against r²SCAN+rVV10": {"on_each_member's_sign": {"agree": 3, "disagree": 0}, "on_each_pair's_order": {"agree": 2, "disagree": 0, "too_close_to_tell": 1}, "mean_difference": 0.08, "mean_absolute_difference_as_percent_of_the_mean_size": 6.1, "mean_absolute_difference_in_changes_between_members_as_percent_of_their_mean_size": 13.3}, "rev-vdW-DF2 against r²SCAN+rVV10": {"on_each_member's_sign": {"agree": 3, "disagree": 0}, "on_each_pair's_order": {"agree": 3, "disagree": 0}, "mean_difference": -0.0267, "mean_absolute_difference_as_percent_of_the_mean_size": 2.0, "mean_absolute_difference_in_changes_between_members_as_percent_of_their_mean_size": 8.9}, "CCSD(T) on a cluster against r²SCAN+rVV10": {"on_each_member's_sign": {"agree": 3, "disagree": 0}, "on_each_pair's_order": {"agree": 2, "disagree": 0, "too_close_to_tell": 1}, "mean_difference": 0.143, "mean_absolute_difference_as_percent_of_the_mean_size": 11.0, "mean_absolute_difference_in_changes_between_members_as_percent_of_their_mean_size": 20.0}, "RPBE against r²SCAN+rVV10": {"on_each_member's_sign": {"agree": 3, "disagree": 0}, "on_each_pair's_order": {"agree": 3, "disagree": 0}, "mean_difference": 0.227, "mean_absolute_difference_as_percent_of_the_mean_size": 17.3, "mean_absolute_difference_in_changes_between_members_as_percent_of_their_mean_size": 6.7}, "ωB97M-V on a cluster against r²SCAN+rVV10": {"on_each_member's_sign": {"agree": 3, "disagree": 0}, "on_each_pair's_order": {"agree": 2, "disagree": 0, "too_close_to_tell": 1}, "mean_difference": 0.0233, "mean_absolute_difference_as_percent_of_the_mean_size": 4.3, "mean_absolute_difference_in_changes_between_members_as_percent_of_their_mean_size": 28.9}}}, {"quantity": "the largest rise on the whole way from the reactants to the products, any desorption included, in eV", "methods_and_checks": ["Plane-wave PAW DFT on slabs in VASP 6.6.1, with no zero-point terms. A learned potential proposed the structures, r²SCAN+rVV10 converged them, and any other method is a single point on those. Where 17 saddles from the same search were set against experiments, mostly for small molecules on silicon and metals, r²SCAN+rVV10's energy from the gas was off by 0.38 eV on average (70% of their mean size), and too low in 16. Against seven measured activation energies of eliminations from silanes, halodisilanes and germanes in the gas, r²SCAN+rVV10 with zero-point terms was off by 0.18 eV on average (8%), and missed our mark on the changes between like reactions (0.28 eV off, or about 100% of their mean size). On those molecules ωB97M-V (7%) and CCSD(T) (5%) met our marks. The highest step of one atom's removal didn't predict the measured activation energies of eight whole etches of Si and SiO₂, and missed our mark. Three of those, all by halogens or their atoms, had a stage for which no path to a stable product was found, and the other five were off by 0.8 eV on average (about 80%). These checks, and any counts of repeated searches, are from calculations in our DFT code, another code. The quickest 26 of 28 steps that were searched afresh in both codes had the same sort of outcome, though in one a search found only a part of the path. Their r²SCAN+rVV10 barriers and other energies differed by a mean 0.018 eV (under 2%), and by at most 0.05 eV but for two reaction energies (0.13 and 0.28 eV), whose searches probably found different products. The other 2 weren't compared. RPBE has no dispersion term, so can put a state that dispersion binds, as it does a large adsorbed molecule, far too high. The methods' agreement is therefore also counted without it. A value “on a cluster” is a hybrid's on the slab, corrected to the named method on a cluster that is cut from it, and so isn't independent of that hybrid's."], "members": [{"member": "HCl", "r²SCAN+rVV10": 1.21, "CCSD(T) on a cluster": 1.3, "HSE06-D3(BJ)": 1.27, "rev-vdW-DF2": 1.17, "RPBE": 1.44, "ωB97M-V on a cluster": 1.16}, {"member": "HF", "r²SCAN+rVV10": 1.13, "CCSD(T) on a cluster": 1.29, "HSE06-D3(BJ)": 1.25, "rev-vdW-DF2": 1.13, "RPBE": 1.37, "ωB97M-V on a cluster": 1.17}, {"member": "H₂O", "r²SCAN+rVV10": 1.58, "CCSD(T) on a cluster": 1.76, "HSE06-D3(BJ)": 1.64, "rev-vdW-DF2": 1.54, "RPBE": 1.79, "ωB97M-V on a cluster": 1.66}], "agreement": {"margin": 0.03, "all methods but CCSD(T) on a cluster and RPBE and ωB97M-V on a cluster": {"on_each_member's_sign": {"agree": 3, "disagree": 0}, "on_each_pair's_order": {"agree": 2, "disagree": 0, "too_close_to_tell": 1}}, "all methods": {"on_each_member's_sign": {"agree": 3, "disagree": 0}, "on_each_pair's_order": {"agree": 2, "disagree": 0, "too_close_to_tell": 1}}, "HSE06-D3(BJ) against r²SCAN+rVV10": {"on_each_member's_sign": {"agree": 3, "disagree": 0}, "on_each_pair's_order": {"agree": 2, "disagree": 0, "too_close_to_tell": 1}, "mean_difference": 0.08, "mean_absolute_difference_as_percent_of_the_mean_size": 6.1, "mean_absolute_difference_in_changes_between_members_as_percent_of_their_mean_size": 13.3}, "rev-vdW-DF2 against r²SCAN+rVV10": {"on_each_member's_sign": {"agree": 3, "disagree": 0}, "on_each_pair's_order": {"agree": 3, "disagree": 0}, "mean_difference": -0.0267, "mean_absolute_difference_as_percent_of_the_mean_size": 2.0, "mean_absolute_difference_in_changes_between_members_as_percent_of_their_mean_size": 8.9}, "CCSD(T) on a cluster against r²SCAN+rVV10": {"on_each_member's_sign": {"agree": 3, "disagree": 0}, "on_each_pair's_order": {"agree": 2, "disagree": 0, "too_close_to_tell": 1}, "mean_difference": 0.143, "mean_absolute_difference_as_percent_of_the_mean_size": 11.0, "mean_absolute_difference_in_changes_between_members_as_percent_of_their_mean_size": 20.0}, "RPBE against r²SCAN+rVV10": {"on_each_member's_sign": {"agree": 3, "disagree": 0}, "on_each_pair's_order": {"agree": 3, "disagree": 0}, "mean_difference": 0.227, "mean_absolute_difference_as_percent_of_the_mean_size": 17.3, "mean_absolute_difference_in_changes_between_members_as_percent_of_their_mean_size": 6.7}, "ωB97M-V on a cluster against r²SCAN+rVV10": {"on_each_member's_sign": {"agree": 3, "disagree": 0}, "on_each_pair's_order": {"agree": 2, "disagree": 0, "too_close_to_tell": 1}, "mean_difference": 0.0233, "mean_absolute_difference_as_percent_of_the_mean_size": 4.3, "mean_absolute_difference_in_changes_between_members_as_percent_of_their_mean_size": 28.9}}}, {"quantity": "the saddle's energy from the gas, in eV", "methods_and_checks": ["Plane-wave PAW DFT on slabs in VASP 6.6.1, with no zero-point terms. A learned potential proposed the structures, r²SCAN+rVV10 converged them, and any other method is a single point on those. Where 17 saddles from the same search were set against experiments, mostly for small molecules on silicon and metals, r²SCAN+rVV10's energy from the gas was off by 0.38 eV on average (70% of their mean size), and too low in 16. Against seven measured activation energies of eliminations from silanes, halodisilanes and germanes in the gas, r²SCAN+rVV10 with zero-point terms was off by 0.18 eV on average (8%), and missed our mark on the changes between like reactions (0.28 eV off, or about 100% of their mean size). On those molecules ωB97M-V (7%) and CCSD(T) (5%) met our marks. The highest step of one atom's removal didn't predict the measured activation energies of eight whole etches of Si and SiO₂, and missed our mark. Three of those, all by halogens or their atoms, had a stage for which no path to a stable product was found, and the other five were off by 0.8 eV on average (about 80%). These checks, and any counts of repeated searches, are from calculations in our DFT code, another code. The quickest 26 of 28 steps that were searched afresh in both codes had the same sort of outcome, though in one a search found only a part of the path. Their r²SCAN+rVV10 barriers and other energies differed by a mean 0.018 eV (under 2%), and by at most 0.05 eV but for two reaction energies (0.13 and 0.28 eV), whose searches probably found different products. The other 2 weren't compared. RPBE has no dispersion term, so can put a state that dispersion binds, as it does a large adsorbed molecule, far too high. The methods' agreement is therefore also counted without it. A value “on a cluster” is a hybrid's on the slab, corrected to the named method on a cluster that is cut from it, and so isn't independent of that hybrid's."], "members": [{"member": "HCl", "r²SCAN+rVV10": 0.71, "CCSD(T) on a cluster": 0.92, "HSE06-D3(BJ)": 0.79, "rev-vdW-DF2": 0.72, "RPBE": 1.32, "ωB97M-V on a cluster": 0.76}, {"member": "HF", "r²SCAN+rVV10": 0.37, "CCSD(T) on a cluster": 0.63, "HSE06-D3(BJ)": 0.54, "rev-vdW-DF2": 0.44, "RPBE": 0.94, "ωB97M-V on a cluster": 0.48}, {"member": "H₂O", "r²SCAN+rVV10": 0.85, "CCSD(T) on a cluster": 1.08, "HSE06-D3(BJ)": 0.95, "rev-vdW-DF2": 0.87, "RPBE": 1.43, "ωB97M-V on a cluster": 0.98}], "agreement": {"margin": 0.03, "all methods but CCSD(T) on a cluster and RPBE and ωB97M-V on a cluster": {"on_each_member's_sign": {"agree": 3, "disagree": 0}, "on_each_pair's_order": {"agree": 3, "disagree": 0}}, "all methods": {"on_each_member's_sign": {"agree": 3, "disagree": 0}, "on_each_pair's_order": {"agree": 3, "disagree": 0}}, "HSE06-D3(BJ) against r²SCAN+rVV10": {"on_each_member's_sign": {"agree": 3, "disagree": 0}, "on_each_pair's_order": {"agree": 3, "disagree": 0}, "mean_difference": 0.117, "mean_absolute_difference_as_percent_of_the_mean_size": 18.1, "mean_absolute_difference_in_changes_between_members_as_percent_of_their_mean_size": 18.7}, "rev-vdW-DF2 against r²SCAN+rVV10": {"on_each_member's_sign": {"agree": 3, "disagree": 0}, "on_each_pair's_order": {"agree": 3, "disagree": 0}, "mean_difference": 0.0333, "mean_absolute_difference_as_percent_of_the_mean_size": 5.2, "mean_absolute_difference_in_changes_between_members_as_percent_of_their_mean_size": 12.5}, "CCSD(T) on a cluster against r²SCAN+rVV10": {"on_each_member's_sign": {"agree": 3, "disagree": 0}, "on_each_pair's_order": {"agree": 3, "disagree": 0}, "mean_difference": 0.233, "mean_absolute_difference_as_percent_of_the_mean_size": 36.3, "mean_absolute_difference_in_changes_between_members_as_percent_of_their_mean_size": 10.4}, "RPBE against r²SCAN+rVV10": {"on_each_member's_sign": {"agree": 3, "disagree": 0}, "on_each_pair's_order": {"agree": 3, "disagree": 0}, "mean_difference": 0.587, "mean_absolute_difference_as_percent_of_the_mean_size": 91.2, "mean_absolute_difference_in_changes_between_members_as_percent_of_their_mean_size": 8.3}, "ωB97M-V on a cluster against r²SCAN+rVV10": {"on_each_member's_sign": {"agree": 3, "disagree": 0}, "on_each_pair's_order": {"agree": 3, "disagree": 0}, "mean_difference": 0.0967, "mean_absolute_difference_as_percent_of_the_mean_size": 15.0, "mean_absolute_difference_in_changes_between_members_as_percent_of_their_mean_size": 16.7}}}, {"quantity": "the adsorption energy, in eV", "methods_and_checks": ["Plane-wave PAW DFT on slabs in VASP 6.6.1, with no zero-point terms. A learned potential proposed the structures, r²SCAN+rVV10 converged them, and any other method is a single point on those. Where 17 saddles from the same search were set against experiments, mostly for small molecules on silicon and metals, r²SCAN+rVV10's energy from the gas was off by 0.38 eV on average (70% of their mean size), and too low in 16. Against seven measured activation energies of eliminations from silanes, halodisilanes and germanes in the gas, r²SCAN+rVV10 with zero-point terms was off by 0.18 eV on average (8%), and missed our mark on the changes between like reactions (0.28 eV off, or about 100% of their mean size). On those molecules ωB97M-V (7%) and CCSD(T) (5%) met our marks. The highest step of one atom's removal didn't predict the measured activation energies of eight whole etches of Si and SiO₂, and missed our mark. Three of those, all by halogens or their atoms, had a stage for which no path to a stable product was found, and the other five were off by 0.8 eV on average (about 80%). These checks, and any counts of repeated searches, are from calculations in our DFT code, another code. The quickest 26 of 28 steps that were searched afresh in both codes had the same sort of outcome, though in one a search found only a part of the path. Their r²SCAN+rVV10 barriers and other energies differed by a mean 0.018 eV (under 2%), and by at most 0.05 eV but for two reaction energies (0.13 and 0.28 eV), whose searches probably found different products. The other 2 weren't compared. RPBE has no dispersion term, so can put a state that dispersion binds, as it does a large adsorbed molecule, far too high. The methods' agreement is therefore also counted without it. A value “on a cluster” is a hybrid's on the slab, corrected to the named method on a cluster that is cut from it, and so isn't independent of that hybrid's."], "members": [{"member": "HCl", "r²SCAN+rVV10": -0.5, "CCSD(T) on a cluster": -0.38, "HSE06-D3(BJ)": -0.49, "rev-vdW-DF2": -0.45, "RPBE": -0.12, "ωB97M-V on a cluster": -0.4}, {"member": "HF", "r²SCAN+rVV10": -0.77, "CCSD(T) on a cluster": -0.66, "HSE06-D3(BJ)": -0.71, "rev-vdW-DF2": -0.69, "RPBE": -0.43, "ωB97M-V on a cluster": -0.68}, {"member": "H₂O", "r²SCAN+rVV10": -0.73, "CCSD(T) on a cluster": -0.68, "HSE06-D3(BJ)": -0.69, "rev-vdW-DF2": -0.67, "RPBE": -0.35, "ωB97M-V on a cluster": -0.68}], "agreement": {"margin": 0.03, "all methods but CCSD(T) on a cluster and RPBE and ωB97M-V on a cluster": {"on_each_member's_sign": {"agree": 3, "disagree": 0}, "on_each_pair's_order": {"agree": 2, "disagree": 0, "too_close_to_tell": 1}}, "all methods": {"on_each_member's_sign": {"agree": 3, "disagree": 0}, "on_each_pair's_order": {"agree": 2, "disagree": 0, "too_close_to_tell": 1}}, "HSE06-D3(BJ) against r²SCAN+rVV10": {"on_each_member's_sign": {"agree": 3, "disagree": 0}, "on_each_pair's_order": {"agree": 2, "disagree": 0, "too_close_to_tell": 1}, "mean_difference": 0.0367, "mean_absolute_difference_as_percent_of_the_mean_size": 5.5, "mean_absolute_difference_in_changes_between_members_as_percent_of_their_mean_size": 18.5}, "rev-vdW-DF2 against r²SCAN+rVV10": {"on_each_member's_sign": {"agree": 3, "disagree": 0}, "on_each_pair's_order": {"agree": 2, "disagree": 0, "too_close_to_tell": 1}, "mean_difference": 0.0633, "mean_absolute_difference_as_percent_of_the_mean_size": 9.5, "mean_absolute_difference_in_changes_between_members_as_percent_of_their_mean_size": 11.1}, "CCSD(T) on a cluster against r²SCAN+rVV10": {"on_each_member's_sign": {"agree": 3, "disagree": 0}, "on_each_pair's_order": {"agree": 2, "disagree": 0, "too_close_to_tell": 1}, "mean_difference": 0.0933, "mean_absolute_difference_as_percent_of_the_mean_size": 14.0, "mean_absolute_difference_in_changes_between_members_as_percent_of_their_mean_size": 25.9}, "RPBE against r²SCAN+rVV10": {"on_each_member's_sign": {"agree": 3, "disagree": 0}, "on_each_pair's_order": {"agree": 3, "disagree": 0}, "mean_difference": 0.367, "mean_absolute_difference_as_percent_of_the_mean_size": 55.0, "mean_absolute_difference_in_changes_between_members_as_percent_of_their_mean_size": 14.8}, "ωB97M-V on a cluster against r²SCAN+rVV10": {"on_each_member's_sign": {"agree": 3, "disagree": 0}, "on_each_pair's_order": {"agree": 2, "disagree": 0, "too_close_to_tell": 1}, "mean_difference": 0.08, "mean_absolute_difference_as_percent_of_the_mean_size": 12.0, "mean_absolute_difference_in_changes_between_members_as_percent_of_their_mean_size": 18.5}}}, {"quantity": "the reaction energy, in eV", "methods_and_checks": ["Plane-wave PAW DFT on slabs in VASP 6.6.1, with no zero-point terms. A learned potential proposed the structures, r²SCAN+rVV10 converged them, and any other method is a single point on those. Where 17 saddles from the same search were set against experiments, mostly for small molecules on silicon and metals, r²SCAN+rVV10's energy from the gas was off by 0.38 eV on average (70% of their mean size), and too low in 16. Against seven measured activation energies of eliminations from silanes, halodisilanes and germanes in the gas, r²SCAN+rVV10 with zero-point terms was off by 0.18 eV on average (8%), and missed our mark on the changes between like reactions (0.28 eV off, or about 100% of their mean size). On those molecules ωB97M-V (7%) and CCSD(T) (5%) met our marks. The highest step of one atom's removal didn't predict the measured activation energies of eight whole etches of Si and SiO₂, and missed our mark. Three of those, all by halogens or their atoms, had a stage for which no path to a stable product was found, and the other five were off by 0.8 eV on average (about 80%). These checks, and any counts of repeated searches, are from calculations in our DFT code, another code. The quickest 26 of 28 steps that were searched afresh in both codes had the same sort of outcome, though in one a search found only a part of the path. Their r²SCAN+rVV10 barriers and other energies differed by a mean 0.018 eV (under 2%), and by at most 0.05 eV but for two reaction energies (0.13 and 0.28 eV), whose searches probably found different products. The other 2 weren't compared. RPBE has no dispersion term, so can put a state that dispersion binds, as it does a large adsorbed molecule, far too high. The methods' agreement is therefore also counted without it. A value “on a cluster” is a hybrid's on the slab, corrected to the named method on a cluster that is cut from it, and so isn't independent of that hybrid's."], "members": [{"member": "HCl", "r²SCAN+rVV10": 0.25, "CCSD(T) on a cluster": 0.28, "HSE06-D3(BJ)": 0.17, "rev-vdW-DF2": 0.24, "RPBE": 0.06, "ωB97M-V on a cluster": 0.23}, {"member": "HF", "r²SCAN+rVV10": -0.28, "CCSD(T) on a cluster": -0.25, "HSE06-D3(BJ)": -0.25, "rev-vdW-DF2": -0.23, "RPBE": -0.52, "ωB97M-V on a cluster": -0.25}, {"member": "H₂O", "note": "It's to the lowest product found. The path's own is +0.13 eV in r²SCAN+rVV10.", "r²SCAN+rVV10": 0.04, "HSE06-D3(BJ)": 0.05, "rev-vdW-DF2": 0.05, "RPBE": -0.09}], "agreement": {"margin": 0.03, "all methods but CCSD(T) on a cluster and RPBE and ωB97M-V on a cluster": {"on_each_member's_sign": {"agree": 3, "disagree": 0}, "on_each_pair's_order": {"agree": 3, "disagree": 0}}, "all methods": {"on_each_member's_sign": {"agree": 2, "disagree": 1}, "on_each_pair's_order": {"agree": 3, "disagree": 0}}, "HSE06-D3(BJ) against r²SCAN+rVV10": {"on_each_member's_sign": {"agree": 3, "disagree": 0}, "on_each_pair's_order": {"agree": 3, "disagree": 0}, "mean_difference": -0.0133, "mean_absolute_difference_as_percent_of_the_mean_size": 21.1, "mean_absolute_difference_in_changes_between_members_as_percent_of_their_mean_size": 20.8}, "rev-vdW-DF2 against r²SCAN+rVV10": {"on_each_member's_sign": {"agree": 3, "disagree": 0}, "on_each_pair's_order": {"agree": 3, "disagree": 0}, "mean_difference": 0.0167, "mean_absolute_difference_as_percent_of_the_mean_size": 12.3, "mean_absolute_difference_in_changes_between_members_as_percent_of_their_mean_size": 11.3}, "RPBE against r²SCAN+rVV10": {"on_each_member's_sign": {"agree": 2, "disagree": 1}, "on_each_pair's_order": {"agree": 3, "disagree": 0}, "mean_difference": -0.187, "mean_absolute_difference_as_percent_of_the_mean_size": 98.2, "mean_absolute_difference_in_changes_between_members_as_percent_of_their_mean_size": 20.8}, "CCSD(T) on a cluster against r²SCAN+rVV10": {"on_each_member's_sign": {"agree": 2, "disagree": 0}, "on_each_pair's_order": {"agree": 1, "disagree": 0}, "mean_difference": 0.03, "mean_absolute_difference_as_percent_of_the_mean_size": 11.3, "mean_absolute_difference_in_changes_between_members_as_percent_of_their_mean_size": 0.0}, "ωB97M-V on a cluster against r²SCAN+rVV10": {"on_each_member's_sign": {"agree": 2, "disagree": 0}, "on_each_pair's_order": {"agree": 1, "disagree": 0}, "mean_difference": 0.005, "mean_absolute_difference_as_percent_of_the_mean_size": 9.4, "mean_absolute_difference_in_changes_between_members_as_percent_of_their_mean_size": 9.4}}}]}